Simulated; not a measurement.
{"formula": "RbTlPuCl6", "space_group": "P-31c", "property": "band gap", "method": {"name": "HSE06, without phonons or spin–orbit coupling", "program": "dft", "known_error": "We have no test on such magnets, and in our tests on four magnetic dioxides of actinides HSE06 missed the measured gap by 0.3 eV on average."}, "notes": ["The least direct gap is taken within one spin.", "Spin–orbit coupling, which is left out, splits a partly filled f shell, and may change this gap markedly.", "The remaining notes are on the crystal's structure and ground state.", "A partly filled 5f shell has several states in r²SCAN, and a calculation can end in one that is up to 0.1 eV per atom above the lowest, with another gap and another ranking of the magnetic orders.", "r²SCAN puts the filled 5f levels of plutonium too high and the empty ones too low, so the real gap may be much wider than r²SCAN's, as it was by 1.5 to 2 eV in our tests of three dioxides.", "r²SCAN+rVV10 can choose the wrong magnetic order, or give one to a crystal that really has none."], "caution": "The crystal's structure or ground state is in some doubt; see the notes after the results.", "structure": {"cell": {"a": 7.923, "c": 11.109}, "sites": [["Rb", "2c", "1/3", "2/3", 0.25], ["Tl", "2b", 0, 0, 0], ["Pu", "2d", "2/3", "1/3", 0.25], ["Cl", "12i", 0.0639, 0.3903, 0.6197]], "relaxed_in": "r²SCAN+rVV10", "starting_structure": "a calculated one from the Alexandria database"}, "values": {"band_gap_eV": 2.2, "gap_type": "between opposite spins", "valence_top_at": "Γ", "conduction_bottom_at": "M", "least_direct_gap_eV": 2.27, "least_direct_gap_at": "Γ", "band_gap_with_spin_orbit_eV": null}, "ground_state": {"method": "r²SCAN+rVV10", "program": "dft", "energy_above_hull_meV_per_atom": 48, "band_gap_eV": 1.12, "band_gap_with_spin_orbit_eV": 1.02, "magnetic_order": "ferromagnetic", "kind_of_order_is_decided_in_this_method": false}, "notes_on_the_results": {"notes": ["The valence top is in the minority spin, and the conduction bottom in the other.", "HSE06 with spin–orbit coupling isn't set up here for magnets. The change that the coupling makes in r²SCAN+rVV10 would leave a gap of 2.10 eV, but what it does to this partly filled shell there needn't hold in HSE06.", "The remaining notes are on the crystal's structure and ground state.", "The ground state's moments on plutonium are the spins alone, without the orbital moments that spin–orbit coupling brings. The real moments on plutonium, and their order, may be quite different, or they may vanish.", "The magnetic order is undecided, since the lowest states are too close to rank with confidence.", "The gap depends on the order: in r²SCAN+rVV10 and on the same k-points, another state, with opposed spins and no net moment, has a gap that is 0.10 eV wider.", "A distortion to a lower symmetry strains the crystal by up to 1.2% and shifts atoms by up to 0.03 Å, which is averaged out in the structure that is given."]}, "run_times": {"this_property": ["HSE06 single point with band energies, 2 runs (18 atoms, 18 k-points, bands at 9 k-points, spin-polarised): 9.5 to 12 min each on 32 vCPUs (Intel Xeon).", "PBEsol+U single point, 2 runs (18 atoms, 8 k-points, spin-polarised): 39 to 65 s each on 4 vCPUs (Intel Xeon).", "PBEsol+U search for the lowest filling of the orbitals (18 atoms, 8 k-points, spin-polarised, light settings): 7.8 min on 4 vCPUs (Intel Xeon).", "Together these used 12 vCPU-hours."]}}